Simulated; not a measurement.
{"formula": "RbInP2O7", "space_group": "P2_1/c", "property": "elastic stiffness", "method": {"name": "r²SCAN, from the stresses under small strains with the atoms relaxed, at 0 K", "program": "dft", "known_error": "In our tests of r²SCAN on semiconductors and insulators without moments, the bulk modulus was typically 6% from the measured one (167 crystals), and the shear modulus 4%, mostly too high (57)."}, "notes": ["The remaining notes are on the crystal's structure and ground state.", "The gap in r²SCAN is typically 20 to 30% too narrow, by our tests."], "caution": "Some of these results are doubtful; see the notes after them.", "structure": {"cell": {"a": 7.553, "b": 10.481, "c": 8.536, "beta": 105.56}, "sites": [["Rb", "4e", 0.1844, 0.1818, 0.0536], ["In", "4e", 0.2362, 0.5992, 0.2573], ["P", "4e", 0.1302, 0.5988, 0.8257], ["P", "4e", 0.4375, 0.6364, 0.6889], ["O", "4e", 0.0067, 0.0016, 0.2215], ["O", "4e", 0.0755, 0.731, 0.7539], ["O", "4e", 0.1371, 0.5913, 0.0022], ["O", "4e", 0.3232, 0.604, 0.5194], ["O", "4e", 0.335, 0.5687, 0.8109], ["O", "4e", 0.3697, 0.0805, 0.7672], ["O", "4e", 0.4528, 0.7217, 0.2302]], "relaxed_in": "r²SCAN", "starting_structure": "a measured one from the Crystallography Open Database"}, "values": {"bulk_modulus_GPa": null, "shear_modulus_GPa": null, "young_modulus_GPa": null, "poisson_ratio": null, "elastically_stable": null, "elastic_constants_GPa": null, "density_g_per_cm3": 3.82}, "ground_state": {"method": "r²SCAN", "program": "dft", "energy_above_hull_meV_per_atom": 0, "magnetic_order": "none"}, "notes_on_the_results": {"notes": ["A strain of about 1% moves atoms by up to 0.52 Å, too far for the stresses to be taken as linear in it, so there are no reliable elastic constants. The crystal is very soft along that motion, or unstable. Atoms of the site O3, counting that element's sites in the structure's order, move furthest, one of them roughly along [1−10], under the strain ε₂ = −1%, ε₄ = +1.5% (x along a and y in the plane of a and b).", "A linear fit to the stresses all the same gives, in GPa, C₁₁ = 72.5, C₁₂ = 25.0, C₁₃ = 31.1, C₂₂ = 65.4, C₂₃ = 22.3, C₃₃ = 115, C₄₄ = 10.4, C₅₅ = 26.0, C₆₆ = 53.2, C₁₅ = 4.2, C₂₅ = 6.4, C₃₅ = 0.6, C₄₆ = −0.2 (atoms relaxed under strains of about 1%, x along a and y in the plane of a and b). Hill's mean of those gives a bulk modulus of 43.8 GPa and a shear modulus of 25.7 GPa. These numbers may be far off, and don't count as results."]}, "run_times": {"this_property": ["r²SCAN relaxation in a fixed cell for the elastic constants, 8 runs (44 atoms, 36 k-points): from 33 s (7 steps) to 2.0 min (10 steps) on 16 vCPUs, summing to 10 min."]}}